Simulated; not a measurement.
{"formula": "CeSn3", "space_group": "Pm-3m", "property": "the elastic constants, and the bulk, shear and Young's moduli", "method": {"name": "small strains, starting from the crystal as relaxed in RPBE", "program": "our DFT code", "run_in": "RPBE", "as_run": ["Our DFT code strained the relaxed crystal, in RPBE."], "in_general": "The cell is strained slightly along each independent direction, its atoms are relaxed, and the elastic constants are read from the stresses, in the ground state's own method and magnetic order. The moduli are Hill's means for a dense polycrystal at 0 K. They say how a perfect crystal gives at first, and nothing of when it yields or breaks. Our DFT code, VASP or ABINIT gives the forces and stresses, and our own scripts fit the constants to them. Outside our DFT code they also relax the atoms, and they correct VASP's stress for its cutoff."}, "notes": ["Our DFT code strained the relaxed crystal, in RPBE."], "values": {"bulk_modulus_in_GPa": 54, "shear_modulus_in_GPa": 29, "Young's_modulus_in_GPa": 75}, "structure": {"cell": {"a": 4.769}, "sites": [["Ce", "1a", 0, 0, 0], ["Sn", "3c", 0, 0.5, 0.5]], "relaxed_in": "RPBE", "starting_structure": "a measured one from the Crystallography Open Database"}, "notes_on_the_results": {"notes": ["Elastic constants in GPa (atoms relaxed under strains of about 2%): C₁₁ = 80.3, C₁₂ = 40.4, C₄₄ = 38.3.", "A polycrystal, by Hill's mean: bulk modulus 53.7 GPa, shear modulus 29.5 GPa, Young's modulus 74.8 GPa, Poisson's ratio 0.27."]}, "run_times": {"this_calculation": ["Our DFT code, RPBE relaxation in a fixed cell for the elastic constants, 3 runs (8 atoms, 10×10×10 k-mesh, spin-polarised, 1 step): 20 s to 1.8 min each on 16 vCPUs, summing to 2.6 min."]}}